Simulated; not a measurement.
{"formula": "TmBi2O4Br", "space_group": "P4/mmm", "property": "band gap under pressure", "method": {"name": "r²SCAN, from cells of slightly less and more volume with the shape and atoms relaxed, at 0 K", "program": "our DFT code", "known_error": "In our tests of r²SCAN on nine mostly stiff crystals without moments, the gap's dE/d ln V was on average 1.0 eV from the measured one and its dE/dP 7 meV per GPa, though a soft crystal's error per GPa can be many times that; none of those tests used our PAW files with 4f in the core."}, "notes": ["With 4f held in the core, the band edges are those of the other electrons, and the real crystal may have a 4f level between them.", "The slopes leave out spin–orbit coupling, which can change them.", "The remaining notes are on the crystal's structure and ground state.", "Tm is calculated as trivalent, with its 4f electrons held in the core, so their moment and levels are left out. Its PAW file is pslibrary's, regenerated with an added f projector that was set by agreement with VASP.", "Tm's empty 4f level may really lie below the conduction band, and narrow the gap.", "The gap in r²SCAN is typically 20 to 30% too narrow, by our tests.", "With spin–orbit coupling a gap in r²SCAN is usually too narrow, so it needn't be nearer the real one than the gap without.", "The ground state's values with spin–orbit coupling are our DFT code's without it, plus the changes that VASP finds in r²SCAN, since our DFT code can't add it with our PAW files that hold 4f electrons in the core."], "caution": "The crystal's structure or ground state is in some doubt; see the notes after the results.", "values": {"gap_slope_with_pressure_meV_per_GPa": -35.2, "gap_slope_with_log_volume_eV": 2.42, "least_direct_gap_slope_with_log_volume_eV": 1.57, "hydrostatic_bulk_modulus_GPa": 68.7}, "structure": {"cell": {"a": 3.848, "c": 9.235}, "sites": [["Tm", "1a", 0, 0, 0], ["Bi", "2h", 0.5, 0.5, 0.2661], ["O", "4i", 0, 0.5, 0.1452], ["Br", "1b", 0, 0, 0.5]], "relaxed_in": "r²SCAN", "starting_structure": "a measured one from the Crystallography Open Database"}, "ground_state": {"method": "r²SCAN", "program": "our DFT code", "energy_above_hull_meV_per_atom": 0, "band_gap_eV": 1.88, "band_gap_with_spin_orbit_eV": 1.7, "magnetic_order_without_4f_moments": "none"}, "notes_on_the_results": {"notes": ["With 2% less and more volume (steps of 0.02 in ln V), and the shape and atoms relaxed, the pressure changes by +1.45 and −1.30 GPa, which is a bulk modulus of 68.7 GPa. Each 1% of volume changes a by 0.17% and c by 0.66%.", "The r²SCAN gap changes by −50 meV when squeezed and by +46 meV when stretched, so dE/d ln V is 2.42 eV and dE/dP is −35.2 meV per GPa.", "The least direct gap changes by −34 meV when squeezed and by +29 meV when stretched, so its dE/d ln V is 1.57 eV and its dE/dP is −22.8 meV per GPa.", "The remaining notes are on the crystal's structure and ground state.", "The ground state's band edges weren't searched for again with spin–orbit coupling, so its gap with that may be too wide."]}, "run_times": {"this_property": ["Our DFT code, r²SCAN relaxation in a fixed cell, 5 runs (8 atoms, 294 k-points): from 10 s (1 step) to 21 s (4 steps) on 4 vCPUs (AMD EPYC), summing to 76 s.", "Our DFT code, r²SCAN single point with band energies, 3 runs (8 atoms, 72 k-points, bands at 25 k-points): 8 to 9 s each on 4 vCPUs (AMD EPYC), summing to 25 s.", "Together these used 6.7 vCPU-minutes."]}}